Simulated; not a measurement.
{"formula": "CuScOS", "space_group": "P222_1", "property": "orbital make-up of the electronic states", "method": {"name": "r²SCAN, with Löwdin's projections of the states", "program": "our DFT code", "known_error": "In our tests on 61 crystals, our DFT code and VASP agreed within 0.05 eV on a centre and 1 point on a share nine times in ten, but another choice of orbitals often changes a share by 10 to 60% of itself, and typically moves a centre by 0.1 eV, or by 0.3 for an early metal's d and 0.7 for a metal's p."}, "notes": ["Our DFT code projects the states on free atoms' orbitals, made orthogonal by Löwdin's method, and our own script averages over energy, so counts and shares are approximate.", "A shell's centre is the mean energy of the middle 80% of its filled states, over all its element's atoms, and its marks are the means around their 10% and 90% points. Its count includes its share of the bonds, so a formally empty shell has one too.", "What a shell has below the lowest energy that is counted, as in the 2s bands of N, O and F, is left out, so its count can be short.", "Energies are from the valence-band top, and states are counted down to −12 eV. A shell may have gaps between its marks, so its centre is a mean and needn't be a level. Weight in a distant band can pull a mark far out, and the centre too.", "The shares of the highest filled and the lowest empty state are means over any states that are degenerate with them. Those within 0.3 eV can differ, since a flatter band nearby can outweigh that state.", "The rest of the states lies in shells that aren't named, such as most elements' outer s, or in no orbital, as between the atoms. Most metals' empty p shells aren't projected on, so their neighbours' counts and shares take in part of that weight.", "The d shell of Sc is wide enough to take in part of the neighbours' states, so its weight in the filled states can be too high.", "The remaining notes are on the crystal's structure and ground state.", "r²SCAN puts Cu's and Ag's filled d levels too high, so such a compound's gap is typically 0.6 to 1.1 eV too narrow, and can close."], "structure": {"cell": {"a": 5.293, "b": 9.958, "c": 5.292}, "sites": [["Cu", "2a", 0.277, 0, 0], ["Cu", "2c", 0, 0.1954, 0.25], ["Sc", "2c", 0, 0.5963, 0.25], ["Sc", "2d", 0.5, 0.4037, 0.25], ["O", "2b", 0.2481, 0.5, 0], ["O", "2b", 0.7488, 0.5, 0], ["S", "4e", 0.2822, 0.2129, 0.9685]], "relaxed_in": "r²SCAN", "starting_structure": "a calculated one from the Open Quantum Materials Database"}, "values": {"filled_shells": {"Cu 3d": {"electrons_per_atom": 9.7, "centre_eV": -1.69, "lower_mark_eV": -3.4, "upper_mark_eV": -0.8}, "Sc 3d": {"electrons_per_atom": 1.3, "centre_eV": -4.21, "lower_mark_eV": -5.8, "upper_mark_eV": -1.3}, "O 2p": {"electrons_per_atom": 4.9, "centre_eV": -4.47, "lower_mark_eV": -5.8, "upper_mark_eV": -2.9}, "S 3p": {"electrons_per_atom": 4.9, "centre_eV": -3.02, "lower_mark_eV": -5.0, "upper_mark_eV": -0.7}}, "shares_within_0.3_eV_of_the_valence_band_top_percent": {"Cu 3d": 51, "S 3p": 37, "Sc 3d": 5, "O 2p": 2, "the rest": 6}, "shares_within_0.3_eV_of_the_conduction_band_bottom_percent": {"Sc 3d": 63, "Cu 3d": 2, "S 3p": 1, "O 2p": 1, "the rest": 34}, "shares_of_the_highest_filled_state_percent": {"S 3p": 49, "Cu 3d": 42, "Sc 3d": 5, "O 2p": 2, "the rest": 3}, "shares_of_the_lowest_empty_state_percent": {"Sc 3d": 60, "Cu 3d": 2, "the rest": 37}}, "ground_state": {"method": "r²SCAN", "program": "our DFT code", "energy_above_hull_meV_per_atom": 123, "magnetic_order": "none"}, "notes_on_the_results": {"notes": ["The remaining notes are on the crystal's structure and ground state.", "The crystal's relaxation began in space group P2_1 with 16 atoms in the primitive cell, and ended within 0.03 Å of the higher symmetry of space group P222_1."]}, "run_times": {"this_property": ["Our DFT code, r²SCAN single point with density of states (16 atoms, 75 k-points, 726-point k-mesh for the density of states): 87 s on 16 vCPUs (Intel Xeon)."]}}